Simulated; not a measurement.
{"series": "Core levels after adsorption of AsH3 on hydroxylated crystalline oxides", "what_changes": "the oxide", "about": "These values are gathered from the members' own records, and the series may have further members that aren't given here. A pair of members is compared in the methods that have both. The methods disagree on it if two put it in opposite orders, each by more than any stated margin, and it's otherwise too close to tell if one is within that margin. Signs are counted likewise. A percentage is null where the mean size is within the margin. Agreement between methods doesn't show that they're right.", "quantities": [{"quantity": "As 3d5/2 binding energy from the clean face's vacuum level, in eV", "methods_and_checks": ["Plane-wave PAW DFT in VASP 6.6.1, as the difference of total energies with and without a core hole, corrected on a surface for the hole's periodic images. Each functional takes the same structure, which r²SCAN+rVV10 in our DFT code relaxed, mostly from a learned potential's proposal. Each element's binding energies are tied to one measured line, so the functionals' agreement on their size shows little, and it's their changes between members that test them. The runs have a frozen core, and on our test molecules r²SCAN's 2p shifts of Al, Si, P and S were on average 6 to 7% larger than all-electron PySCF's, by up to 0.6 eV, and some metals' were off by as large a share or more. A small shift whose initial- and final-state parts nearly cancel can be off by a larger one. A member with unlike atoms of an element gives the sort that its note names. Unless the quantity names an element, that atom can be of another element from one member to the next, as the one that binds comes first. Outside metals each face has its own zero, its vacuum level, so a change of binding energy between faces includes that of their potentials, and spectra wouldn't show it as it stands. Members can differ in their site and coverage, and their own records have the known errors."], "members": [{"member": "hydroxylated monoclinic ZrO₂(-111), with 4.5 bridging OH per nm²", "note": "3d5/2 of As in AsH3, bonded to 3 H, and to Zr of the surface; its sort is unchecked against measurements", "r²SCAN": 47.99, "HSE06": 48.05, "PBEsol": 47.88}, {"member": "hydroxylated monoclinic HfO₂(-111), with 2.3 terminal OH and 2.3 bridging OH per nm²", "note": "3d5/2 of As in AsH3, bonded to 3 H, and to Hf of the surface; its sort is unchecked against measurements", "r²SCAN": 48.15, "HSE06": 48.2, "PBEsol": 48.02}], "agreement": {"margin": 0.1, "all methods": {"on_each_member's_sign": {"agree": 2, "disagree": 0}, "on_each_pair's_order": {"agree": 1, "disagree": 0}}, "HSE06 against r²SCAN": {"on_each_member's_sign": {"agree": 2, "disagree": 0}, "on_each_pair's_order": {"agree": 1, "disagree": 0}, "mean_difference": 0.055, "mean_absolute_difference_as_percent_of_the_mean_size": 0.1, "mean_absolute_difference_in_changes_between_members_as_percent_of_their_mean_size": 6.2}, "PBEsol against r²SCAN": {"on_each_member's_sign": {"agree": 2, "disagree": 0}, "on_each_pair's_order": {"agree": 1, "disagree": 0}, "mean_difference": -0.12, "mean_absolute_difference_as_percent_of_the_mean_size": 0.2, "mean_absolute_difference_in_changes_between_members_as_percent_of_their_mean_size": 12.5}}}, {"quantity": "shift from free AsH3's As bonded to 3 H, in eV", "methods_and_checks": ["Plane-wave PAW DFT in VASP 6.6.1, as the difference of total energies with and without a core hole, corrected on a surface for the hole's periodic images. Each functional takes the same structure, which r²SCAN+rVV10 in our DFT code relaxed, mostly from a learned potential's proposal. Each element's binding energies are tied to one measured line, so the functionals' agreement on their size shows little, and it's their changes between members that test them. The runs have a frozen core, and on our test molecules r²SCAN's 2p shifts of Al, Si, P and S were on average 6 to 7% larger than all-electron PySCF's, by up to 0.6 eV, and some metals' were off by as large a share or more. A small shift whose initial- and final-state parts nearly cancel can be off by a larger one. A member with unlike atoms of an element gives the sort that its note names. Unless the quantity names an element, that atom can be of another element from one member to the next, as the one that binds comes first. Outside metals each face has its own zero, its vacuum level, so a change of binding energy between faces includes that of their potentials, and spectra wouldn't show it as it stands. Members can differ in their site and coverage, and their own records have the known errors."], "members": [{"member": "hydroxylated monoclinic ZrO₂(-111), with 4.5 bridging OH per nm²", "note": "3d5/2 of As in AsH3, bonded to 3 H, and to Zr of the surface; counted from free AsH3's As bonded to 3 H; its sort is unchecked against measurements", "r²SCAN": -0.95, "HSE06": -0.9, "PBEsol": -1.02}, {"member": "hydroxylated monoclinic HfO₂(-111), with 2.3 terminal OH and 2.3 bridging OH per nm²", "note": "3d5/2 of As in AsH3, bonded to 3 H, and to Hf of the surface; counted from free AsH3's As bonded to 3 H; its sort is unchecked against measurements", "r²SCAN": -0.8, "HSE06": -0.74, "PBEsol": -0.88}], "agreement": {"margin": 0.1, "all methods": {"on_each_member's_sign": {"agree": 2, "disagree": 0}, "on_each_pair's_order": {"agree": 1, "disagree": 0}}, "HSE06 against r²SCAN": {"on_each_member's_sign": {"agree": 2, "disagree": 0}, "on_each_pair's_order": {"agree": 1, "disagree": 0}, "mean_difference": 0.055, "mean_absolute_difference_as_percent_of_the_mean_size": 6.3, "mean_absolute_difference_in_changes_between_members_as_percent_of_their_mean_size": 6.7}, "PBEsol against r²SCAN": {"on_each_member's_sign": {"agree": 2, "disagree": 0}, "on_each_pair's_order": {"agree": 1, "disagree": 0}, "mean_difference": -0.075, "mean_absolute_difference_as_percent_of_the_mean_size": 8.6, "mean_absolute_difference_in_changes_between_members_as_percent_of_their_mean_size": 6.7}}}, {"quantity": "shift from the substrate's own line, of a surface atom that the species has changed, in eV", "methods_and_checks": ["Plane-wave PAW DFT in VASP 6.6.1, as the difference of total energies with and without a core hole, corrected on a surface for the hole's periodic images. Each functional takes the same structure, which r²SCAN+rVV10 in our DFT code relaxed, mostly from a learned potential's proposal. Each element's binding energies are tied to one measured line, so the functionals' agreement on their size shows little, and it's their changes between members that test them. The runs have a frozen core, and on our test molecules r²SCAN's 2p shifts of Al, Si, P and S were on average 6 to 7% larger than all-electron PySCF's, by up to 0.6 eV, and some metals' were off by as large a share or more. A small shift whose initial- and final-state parts nearly cancel can be off by a larger one. A member with unlike atoms of an element gives the sort that its note names. Unless the quantity names an element, that atom can be of another element from one member to the next, as the one that binds comes first. Outside metals each face has its own zero, its vacuum level, so a change of binding energy between faces includes that of their potentials, and spectra wouldn't show it as it stands. Members can differ in their site and coverage, and their own records have the known errors."], "members": [{"member": "hydroxylated monoclinic ZrO₂(-111), with 4.5 bridging OH per nm²", "note": "3d5/2 of surface Zr bonded to 6 O, and to As of the species; its sort is unchecked against measurements", "r²SCAN": -0.26, "HSE06": -0.28, "PBEsol": -0.24}, {"member": "hydroxylated monoclinic HfO₂(-111), with 2.3 terminal OH and 2.3 bridging OH per nm²", "note": "4f7/2 of surface Hf bonded to 6 O, and to As of the species; its sort is unchecked against measurements", "r²SCAN": 0.1, "HSE06": 0.1, "PBEsol": 0.1}], "agreement": {"margin": 0.1, "all methods": {"on_each_member's_sign": {"agree": 1, "disagree": 0, "too_close_to_tell": 1}, "on_each_pair's_order": {"agree": 1, "disagree": 0}}, "HSE06 against r²SCAN": {"on_each_member's_sign": {"agree": 1, "disagree": 0, "too_close_to_tell": 1}, "on_each_pair's_order": {"agree": 1, "disagree": 0}, "mean_difference": -0.01, "mean_absolute_difference_as_percent_of_the_mean_size": 5.6, "mean_absolute_difference_in_changes_between_members_as_percent_of_their_mean_size": 5.6}, "PBEsol against r²SCAN": {"on_each_member's_sign": {"agree": 1, "disagree": 0, "too_close_to_tell": 1}, "on_each_pair's_order": {"agree": 1, "disagree": 0}, "mean_difference": 0.01, "mean_absolute_difference_as_percent_of_the_mean_size": 5.6, "mean_absolute_difference_in_changes_between_members_as_percent_of_their_mean_size": 5.6}}}]}